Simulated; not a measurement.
{"formula": "La2PtCuSi4", "space_group": "Amm2", "property": "orbital make-up of the electronic states", "method": {"name": "r²SCAN, with Löwdin's projections of the states", "program": "our DFT code", "known_error": "In our tests on 61 crystals, our DFT code and VASP agreed within 0.05 eV on a centre and 1 point on a share nine times in ten, but another choice of orbitals often changes a share by 10 to 60% of itself, and typically moves a centre by 0.1 eV, or by 0.3 for an early metal's d and 0.7 for a metal's p."}, "notes": ["Our DFT code projects the states on free atoms' orbitals, made orthogonal by Löwdin's method, and our own script averages over energy, so counts and shares are approximate.", "A shell's centre is the mean energy of the middle 80% of its filled states, over all its element's atoms, and its marks are the means around their 10% and 90% points. Its count includes its share of the bonds, so a formally empty shell has one too.", "Energies are from the Fermi level, and states are counted down to −12 eV, or −17 for La 5d and Si 3p. A shell may have gaps between its marks, so its centre is a mean and needn't be a level. Weight in a distant band can pull a mark far out, and the centre too.", "Densities of states are of both spins, and are converged to about 5%, except beside narrow peaks and in dips. Those at the Fermi level are averaged over about 0.1 eV, so beside a steep edge they take in its tail.", "The rest of the states lies in shells that aren't named, such as most elements' outer s, or in no orbital, as between the atoms. Most metals' empty p shells aren't projected on, so their neighbours' counts and shares take in part of that weight.", "The d shell of La is wide enough to take in part of the neighbours' states, so its weight in the filled states and at the Fermi level can be too high.", "The f shell of La is empty in the free atom, so its count is mixed in from other states, and its weight in the filled states and at the Fermi level depends much on the projection.", "These states are calculated without spin–orbit coupling, which would split Pt 5d."], "values": {"filled_shells": {"La 5d": {"electrons_per_atom": 2.3, "centre_eV": -2.8, "lower_mark_eV": -8.3, "upper_mark_eV": -0.6}, "La 4f": {"electrons_per_atom": 0.2, "centre_eV": -1.95, "lower_mark_eV": -5.9, "upper_mark_eV": -0.3}, "Pt 5d": {"electrons_per_atom": 8.9, "centre_eV": -4.63, "lower_mark_eV": -6.7, "upper_mark_eV": -2.4}, "Cu 3d": {"electrons_per_atom": 9.6, "centre_eV": -3.9, "lower_mark_eV": -4.7, "upper_mark_eV": -2.7}, "Si 3p": {"electrons_per_atom": 2.8, "centre_eV": -3.46, "lower_mark_eV": -7.5, "upper_mark_eV": -0.9}}, "states_at_the_fermi_level_per_eV_per_atom": 0.24, "mean_states_per_eV_per_atom_in_ranges_from_the_fermi_level": {"−1.5 to 0 eV": 0.45, "−0.3 to 0 eV": 0.26, "0 to 0.3 eV": 0.25, "0 to 1.5 eV": 0.35}, "shares_at_the_fermi_level_percent": {"Si 3p": 38, "La 5d": 30, "Pt 5d": 7, "La 4f": 7, "Cu 3d": 4, "the rest": 13}, "states_at_the_fermi_level_per_eV_per_atom_of_its_element": {"La 5d": 0.29, "La 4f": 0.07, "Pt 5d": 0.14, "Cu 3d": 0.08, "Si 3p": 0.18}}, "structure": {"cell": {"a": 4.189, "b": 4.329, "c": 16.976}, "sites": [["La", "2a", 0, 0, 0], ["La", "2b", 0.5, 0, 0.2108], ["Pt", "2a", 0, 0, 0.7908], ["Cu", "2b", 0.5, 0, 0.4321], ["Si", "2a", 0, 0, 0.3594], ["Si", "2a", 0, 0, 0.6466], ["Si", "2b", 0.5, 0, 0.5725], ["Si", "2b", 0.5, 0, 0.862]], "relaxed_in": "r²SCAN", "starting_structure": "a calculated one from the Open Quantum Materials Database"}, "ground_state": {"method": "r²SCAN", "program": "our DFT code", "energy_above_hull_meV_per_atom": 11, "magnetic_order": "none"}, "notes_on_the_results": {"notes": ["Within 1.5 eV of the Fermi level the density of states, per eV and atom and averaged over about 0.1 eV, is highest (0.61) at −1.20 eV. Within 1.5 eV of the Fermi level it is lowest (0.24) at the Fermi level."]}, "run_times": {"this_property": ["Our DFT code, r²SCAN single point with density of states (8 atoms, 9×9×9 k-mesh, 16×16×16 k-mesh for the density of states): 52 s on 16 vCPUs (AMD EPYC)."]}}